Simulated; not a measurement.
{"material": "amorphous Ge₄₀Ga₁₁Se₄₉", "family": "infrared chalcogenide glasses", "design": {"base": "Se", "second": "Ga", "second_percent": 11, "third": "Ge", "third_percent": 40, "fourth": null, "fourth_percent": 0}, "nominal_atomic_percent": {"Ga": 11.0, "Ge": 40.0, "Se": 49.0}, "method": "One cell of this glass, which learned potentials quenched from the melt and DFT then relaxed. One cell's values scatter about the glass's. The melts were cooled under a load, which was chosen to bring six trial glasses near their measured densities. So fast a quench leaves more disorder than a real glass has, and the composition may really crystallise or unmix. VASP then calculated the cells in r²SCAN+rVV10 at one k-point, without spin. A cell counts as relaxed if no force is over 0.15 eV/Å. A learned potential proposes how the ions follow a strain or a field, and directions in which it slides are pinned. That can leave one cell's modulus a fifth too high. The moduli are Voigt's averages, an upper bound. Neighbours are counted within 0.4 Å of the sum of their covalent radii but not across four-membered rings, and their means are over the atoms. The mean bond length averages each kind of bond's median. The formation energy is from the elements' crystals and molecules, whose runs had their own cutoff and k-meshes, with no correction. The electrons' responses are plain r²SCAN's. The spectrum is of independent electrons on a finer mesh, with the empty bands raised by HSE06's shift. Tauc's line is fitted where α is 100,000 to 400,000 per cm. The index is at 1550 nm, from that spectrum alone. The index leaves out the defects' absorption, below the Tauc gap or under 0.25 eV in r²SCAN. A nearly gapless cell's index can be a fifth from the others'.", "check_against_measurements": {"summary": "Against measurements on chalcogenide films and glasses, this method's mean error, and its root-mean-square error in a change, were: density 3% low and 4% (32 cases, and 1 with no value); Young's modulus 14% low and 20% (32 cases); index 7% high and 11% (18 cases); dielectric constant κ 4% high and 24% (8 cases, and 2 with no value); Tauc gap 22% low and 29% (27 cases). Over amorphous materials of all sorts, they were 1% high and 2% for 50 bond lengths, and 1% high and 13% for 53 coordination numbers. Between like materials the Tauc gap did no better than predicting no change. There were too few cases to judge dielectric constant κ. No formation energy or thermal conductivity was compared.", "properties": {"density": {"bar": "met", "least_change_taken_as_resolved": "10%"}, "Young's modulus": {"bar": "missed, with an error in a change of 20%, against a bar of 13% and 44% for predicting no change", "least_change_taken_as_resolved": "22%"}, "refractive index": {"bar": "missed, with an error in a change of 11%, against a bar of 3.5% and 22% for predicting no change", "least_change_taken_as_resolved": "13%"}, "mean bond length": {"bar": "missed, with an error in a change of 2.7% among films, against a bar of 2% and 22% for predicting no change", "least_change_taken_as_resolved": "4%"}, "mean coordination number": {"bar": "missed, with an error in a change of 13% (15% among films), against a bar of 10% and 69% for predicting no change", "least_change_taken_as_resolved": "17%"}}, "failed": {"Tauc gap, between like materials": "an error in a change of 29%, against a bar of 9% and 24% for predicting no change"}}, "atoms_in_the_cell": {"Ga": 12, "Ge": 40, "Se": 49}, "density_g_per_cm3": 4.854, "youngs_modulus_gpa": 39.864, "mean_coordination": 3.129, "mean_bond_length_angstrom": 2.468, "formation_energy_ev_per_atom": -0.236, "static_dielectric_constant": 17.104, "refractive_index": 3.408, "tauc_gap_ev": 0.824, "bulk_modulus_gpa": 34.459, "shear_modulus_gpa": 15.248, "electronic_dielectric_constant": 10.477, "hse06_gap_between_levels_at_gamma_ev": 1.051, "failures": [], "structure_from_the_learned_potential": {"cubic_cell_side_angstrom": 13.753, "positions_angstrom": {"Ga": [[1.559, 5.333, 8.635], [6.319, 5.345, 2.214], [1.541, 10.461, 8.834], [7.235, 1.193, 2.461], [4.239, 6.146, 5.662], [7.193, 8.345, 10.501], [9.754, 11.301, 10.557], [5.984, 6.045, 12.385], [10.755, 11.247, 4.214], [8.26, 10.281, 7.275], [3.424, 3.584, 11.359], [10.748, 3.318, 6.724]], "Ge": [[0.237, 12.786, 11.261], [8.442, 2.482, 13.41], [3.878, 8.679, 3.091], [4.192, 10.417, 6.418], [2.114, 6.894, 2.613], [5.373, 12.047, 10.192], [13.699, 4.162, 12.085], [13.417, 10.471, 11.876], [10.258, 5.245, 0.024], [8.334, 0.772, 9.286], [13.407, 6.133, 1.166], [12.443, 0.163, 7.5], [0.716, 13.617, 13.595], [3.17, 11.079, 3.13], [0.819, 3.04, 8.619], [11.607, 13.247, 2.967], [3.257, 3.589, 3.476], [4.406, 9.046, 13.193], [5.83, 8.69, 1.55], [7.03, 4.453, 8.95], [2.722, 2.113, 5.526], [2.431, 12.041, 5.383], [13.023, 8.576, 1.735], [12.776, 2.815, 10.24], [0.895, 2.379, 13.696], [12.3, 8.649, 8.197], [10.925, 3.879, 9.065], [0.381, 1.848, 6.562], [5.39, 12.018, 2.912], [2.251, 11.818, 0.873], [4.027, 3.045, 7.518], [6.886, 12.372, 4.892], [9.632, 6.654, 7.337], [12.489, 11.965, 5.924], [11.875, 3.048, 2.027], [6.342, 12.898, 13.42], [10.226, 11.134, 0.42], [13.13, 6.47, 5.301], [0.68, 10.011, 0.313], [12.303, 0.361, 10.064]], "Se": [[8.562, 0.211, 0.674], [10.115, 13.655, 11.078], [3.85, 11.363, 12.706], [4.632, 5.693, 0.584], [5.793, 3.939, 11.233], [12.821, 3.612, 5.54], [0.553, 8.901, 10.374], [0.588, 7.159, 7.418], [10.278, 11.028, 8.266], [12.11, 12.949, 0.59], [2.101, 5.448, 4.794], [7.82, 0.746, 4.732], [7.932, 3.485, 1.992], [5.043, 0.401, 1.824], [10.962, 8.04, 5.938], [6.277, 11.791, 7.282], [2.198, 8.173, 13.698], [0.108, 10.192, 6.801], [7.561, 8.023, 7.988], [0.486, 2.806, 2.27], [11.063, 2.801, 13.501], [8.211, 6.841, 11.996], [7.662, 7.315, 2.175], [4.05, 0.135, 5.511], [8.891, 3.115, 10.157], [1.89, 5.489, 11.19], [7.024, 10.814, 1.598], [5.171, 8.389, 5.191], [11.05, 9.838, 12.093], [0.521, 8.542, 3.775], [8.908, 4.781, 6.1], [3.228, 2.311, 13.36], [4.051, 5.504, 8.042], [7.467, 10.689, 11.16], [2.906, 2.086, 9.492], [13.724, 13.071, 4.133], [5.554, 4.495, 4.423], [4.793, 7.832, 11.076], [6.205, 0.41, 11.012], [10.247, 0.972, 6.968], [12.321, 6.154, 12.579], [1.901, 12.68, 9.559], [10.794, 6.266, 9.379], [8.488, 10.472, 4.83], [6.302, 2.474, 7.656], [11.313, 5.35, 2.44], [3.6, 9.325, 8.389], [10.632, 1.642, 3.401], [10.858, 9.519, 2.313]]}}, "structure_relaxed_by_dft": {"cubic_cell_side_angstrom": 13.758, "positions_angstrom": {"Ga": [[1.558, 5.322, 8.67], [6.354, 5.446, 2.179], [1.482, 10.435, 8.883], [7.22, 1.388, 2.222], [4.197, 6.127, 5.633], [7.377, 8.214, 10.518], [9.836, 11.281, 10.557], [5.957, 5.967, 12.36], [10.632, 11.289, 4.315], [8.345, 10.275, 7.282], [3.306, 3.667, 11.298], [10.735, 3.201, 6.698]], "Ge": [[0.174, 12.719, 11.331], [8.517, 2.827, 13.266], [3.89, 8.775, 3.103], [4.324, 10.423, 6.62], [2.124, 6.952, 2.579], [5.565, 11.538, 10.285], [13.434, 4.314, 12.316], [13.414, 10.402, 11.937], [10.149, 5.631, 0.216], [8.205, 0.59, 9.179], [13.337, 6.141, 0.991], [12.428, 0.11, 7.481], [0.758, 13.543, 13.661], [3.333, 11.213, 3.122], [0.769, 3.043, 8.64], [11.622, 13.287, 3.029], [3.338, 3.515, 3.433], [4.407, 9.073, 13.235], [5.857, 8.836, 1.59], [7.038, 4.414, 8.935], [2.726, 2.08, 5.523], [2.533, 11.9, 5.428], [13.015, 8.512, 1.838], [12.81, 2.763, 10.383], [0.798, 2.286, 13.542], [12.378, 8.525, 8.159], [10.939, 3.686, 9.055], [0.376, 1.823, 6.585], [5.495, 12.312, 2.815], [2.16, 11.682, 0.964], [4.015, 3.015, 7.499], [6.451, 12.831, 5.057], [9.694, 6.551, 7.328], [12.487, 11.943, 5.932], [11.946, 3.107, 2.03], [6.446, 12.969, 13.296], [10.264, 11.261, 0.482], [13.169, 6.409, 5.27], [0.678, 9.859, 0.341], [12.307, 0.326, 10.039]], "Se": [[8.572, 0.47, 0.39], [10.074, 13.652, 10.983], [3.736, 11.389, 12.873], [4.622, 5.699, 0.585], [5.716, 3.869, 11.19], [12.821, 3.555, 5.521], [0.485, 8.846, 10.395], [0.693, 7.123, 7.359], [10.408, 10.895, 8.307], [12.113, 13.089, 0.612], [2.111, 5.37, 4.698], [7.614, 1.072, 4.507], [8.014, 3.68, 1.875], [5.071, 0.534, 1.414], [11.004, 7.95, 5.911], [6.347, 11.599, 7.875], [2.224, 8.065, 13.615], [0.121, 10.185, 6.803], [7.686, 7.958, 8.003], [0.519, 2.712, 2.178], [11.149, 3.11, 13.493], [8.263, 6.507, 11.909], [7.664, 7.431, 2.202], [4.031, 0.065, 5.871], [8.814, 2.938, 10.062], [1.874, 5.593, 11.092], [7.081, 10.9, 1.618], [5.134, 8.383, 5.219], [11.048, 9.903, 12.19], [0.524, 8.543, 3.869], [8.895, 4.7, 6.103], [3.157, 2.399, 13.296], [4.047, 5.436, 7.99], [7.692, 10.479, 11.365], [2.875, 2.068, 9.466], [0.001, 13.03, 4.133], [5.583, 4.542, 4.381], [4.957, 7.873, 11.091], [6.185, 0.178, 10.822], [10.256, 0.83, 6.781], [11.964, 6.702, 12.72], [1.865, 12.631, 9.655], [10.85, 6.082, 9.362], [8.414, 10.591, 4.898], [6.284, 2.443, 7.602], [11.44, 5.392, 2.587], [3.501, 9.235, 8.451], [10.6, 1.676, 3.301], [10.891, 9.624, 2.342]]}}, "run_times": ["melt and quench on a learned NEP in LAMMPS, and an anneal on PET-MAD-S 1.6, 6 runs (97 to 103 atoms): 1,045 to 1,122 s each on 4 vCPUs (AMD EPYC, Intel Xeon).", "r²SCAN+rVV10 relaxation in VASP, 6 runs (97 to 103 atoms): 272 to 1,297 s each on 16 vCPUs (AMD EPYC, Intel Xeon).", "r²SCAN response to a field in VASP, 3 runs (97 to 103 atoms): 1,000 to 2,904 s each on 16 vCPUs (AMD EPYC, Intel Xeon).", "r²SCAN+rVV10 force constants in VASP, 3 runs (97 to 103 atoms): 396 to 624 s each on 16 vCPUs (AMD EPYC).", "r²SCAN+rVV10 elastic constants in VASP, 6 runs (97 to 103 atoms): 692 to 1,267 s each on 16 vCPUs (AMD EPYC, Intel Xeon).", "HSE06 levels in VASP, 4 runs (97 to 103 atoms): 129 to 187 s each on 16 vCPUs (AMD EPYC, Intel Xeon).", "r²SCAN optical spectrum in VASP, 4 runs (97 to 103 atoms): 349 to 533 s each on 16 vCPUs (AMD EPYC, Intel Xeon).", "r²SCAN response to a field in VASP, with no result: 75 s on 16 vCPUs (AMD EPYC)."]}